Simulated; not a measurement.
{"material": "Pm-3n V₃Sb(100) on I4/mmm TaNi₂(001)", "family": "joints between two conductors", "design": {"substrate": "TaNi2", "film": "V3Sb", "fit": 1}, "method": "One abrupt interface between two stoichiometric slabs in vacuum, at 0 K, with the film strained to the substrate. Indices are on the axes of each space group's standard setting. Each crystal was relaxed beforehand in r²SCAN+rVV10 in VASP. The learned potential PET-MAD ranked its faces and endings, and with D3 chose the arrangement, and but for magnetic metals and some other magnets set the film's thinning and inner displacements and each slab's far face, which DFT holds as they are. r²SCAN+rVV10 in our DFT code (PAW, 480 eV, dipole correction) relaxed up to 6 Å on each side of the interface, and the same atoms of each slab alone, for up to three pairs of endings. The values are those of the pair with the highest work of separation less the cost of its two cuts, which is the potential's less what the bare slabs gain in DFT.", "check_against_measurements": {"summary": "The works were compared with published values for 30 pairs. The 6 pairs of solid elements, whose values rest on estimated surface energies, were 0.27 J/m² off (root mean square), but the 24 of a metal on a carbide, nitride or boride, mostly measured as liquid drops and then raised by 28% (the median by which the solid metals' calculated surface energies exceed their liquids' measured surface tensions), were 1.3 J/m² too high on average, and their differences hardly beat predicting none (1.15 against 1.26 J/m²). The work functions of 41 faces, nearly all of elements, were 0.31 eV off, and 0.11 eV too low on average. Works between other compounds, and the distance, are unchecked. About a fifth of the library was added after this comparison: most of its magnets, ordered alloys and semimetals, every crystal of over 24 atoms, and those with Pr, Nd or a noble gas.", "properties": {"work of separation": {"bar": "missed, with an error in a change of 1.18 J/m², against a bar of 0.45 and 1.44 for predicting no change", "least_change_taken_as_resolved": "1.45 J/m²"}, "contact potential": {"bar": "missed, with an error in a change of 0.41 eV, against a bar of 0.30 and 0.82 for predicting no change", "least_change_taken_as_resolved": "0.45 eV"}}}, "warnings": ["Nothing tests how far the two crystals would react in time, or whether this interface could be grown. Other faces, endings or oxygen contents can give very different values."], "substrate": {"formula": "TaNi2", "space_group": "I4/mmm", "lattice_lengths_A": [3.135, 3.135, 7.807], "face": "(001)", "cells_in_the_ending": 1, "outer_planes_before_relaxing": "Ni, Ta at 1.3 Å, Ni at 2.6 Å", "on_the_relaxed_bare_face": "each element's outermost atom lies at a depth of 0.0 Å for Ni and 1.2 Å for Ta", "bare_work_function_eV": 5.23}, "film": {"formula": "V3Sb", "space_group": "Pm-3n", "lattice_lengths_A": [4.899, 4.899, 4.899], "face": "(100)", "cells_in_the_ending": 1, "outer_planes_before_relaxing": "V, V₂Sb at 1.2 Å, V at 2.4 Å", "on_the_relaxed_bare_face": "each element's outermost atom lies at a depth of 0.0 Å for V and 0.9 Å for Sb", "note": "The lattice lengths are the unstrained crystal's, and the bare levels the strained film's.", "bare_work_function_eV": 3.53}, "fit": "2 cells of V₃Sb(100) on 5 of TaNi₂(001), with [01-1] along [2-10], in 49.1 Å² and 85 atoms; the film is strained by +1.2% and +1.2% in the plane and −0.5% along its normal", "values": {"work_of_separation_J_per_m2": 4.13, "shortest_distance_across_A": 2.23, "contact_potential_eV": -1.7}, "standard_errors": {}, "definitions": {"work_of_separation_J_per_m2": "The energy to part the interface into two relaxed slabs, with the film still strained.", "shortest_distance_across_A": "The shortest distance between an atom of the substrate and one of the film.", "contact_potential_eV": "The film's work function less the substrate's, on the bare faces that join."}, "search": ["the learned potential PET-MAD, with D3's dispersion, relaxed 32 placings of 2 pairs of endings, and has a work of separation of 4.50 J/m² for this one", "TaNi₂ ends, before relaxing and in one cell of its face, in Ni, Ta at 1.3 Å, Ni at 2.6 Å", "V₃Sb ends, before relaxing and in one cell of its face, in V, V₂Sb at 1.2 Å, V at 2.4 Å"], "other_endings": ["in the same DFT with V₃Sb ending in V₂Sb, V at 1.2 Å, V₂Sb at 2.4 Å, which ranks 0.29 J/m² behind: contact potential −0.98 eV and work of separation 3.93 J/m², with a bare work function of 4.25 eV for V₃Sb and V–Ni nearest across (its joined cell's furthest atom, of Ni, moved 0.63 Å)"], "bonding": "shortest distance across 2.23 Å (V–Ni, the film's atom first); contacts within 1.17 times their covalent radii and 0.7 Å of both atoms' shortest: V–Ni 30.5 per nm² at 2.23–3.04 Å, Sb–Ni 6.1 per nm² at 2.50–2.76 Å, V–Ta 4.1 per nm² at 2.59–2.60 Å, Sb–Ta 2.0 per nm² at 3.19 Å", "structure": {"cell_A": [[3.135, 6.27, 0.0], [-6.27, 3.135, 0.0], [0.0, 0.0, 35.84]], "symbols": "Ni Ta Ni Ni Ta Ni Ni Ta Ni Ni Ta Ni Ni Ta Ni Ni Ta Ni Ni Ta Ni Ni Ta Ni Ni Ta Ni Ni Ta Ni Ni Ta Ni Ni Ta Ni Ni Ta Ni Ni Ta Ni Ni Ta Ni V V Sb V V V Sb V V V Sb V V V Sb V V V Sb V V V Sb V V V Sb V V V Sb V V V Sb V V V Sb V", "substrate_atoms": 45, "positions_from_the_learned_potential_A": [[-1.57, 4.7, 6.67], [-3.14, 3.13, 7.89], [-1.57, 4.7, 9.25], [-3.14, 3.14, 10.51], [-1.57, 4.7, 11.82], [-0.03, 6.34, 13.14], [-1.49, 4.76, 14.41], [-3.07, 3.14, 15.5], [-1.68, 4.44, 17.03], [-1.57, 7.84, 6.67], [-3.14, 6.27, 7.89], [-1.57, 7.84, 9.25], [-3.14, 6.27, 10.51], [-1.57, 7.84, 11.82], [-3.1, 3.11, 13.06], [-1.62, 7.86, 14.47], [-3.17, 6.28, 15.65], [-1.03, 8.2, 17.3], [-4.71, 4.7, 6.67], [3.13, 6.27, 7.89], [-4.7, 4.7, 9.25], [3.13, 6.27, 10.51], [-4.7, 4.7, 11.82], [-3.19, 6.26, 13.13], [-4.77, 4.61, 14.43], [-6.26, 3.14, 15.98], [-4.3, 4.62, 17.1], [1.56, 4.7, 6.67], [-0.0, 3.13, 7.89], [1.57, 4.7, 9.25], [-0.0, 3.14, 10.51], [1.57, 4.7, 11.82], [-3.11, 9.36, 13.13], [1.54, 4.86, 14.47], [0.05, 3.1, 15.64], [1.48, 4.67, 17.05], [-1.57, 1.57, 6.67], [-0.0, 6.27, 7.89], [-1.57, 1.57, 9.25], [-0.0, 6.27, 10.51], [-1.57, 1.57, 11.82], [0.01, 3.14, 13.12], [-1.5, 1.42, 14.44], [-0.06, 6.28, 15.85], [-1.73, 1.74, 16.97], [1.01, 6.75, 28.77], [1.79, 4.4, 28.77], [-5.65, 3.22, 29.17], [-0.17, 2.44, 27.83], [2.57, 5.96, 26.61], [-4.48, 3.61, 26.6], [-2.52, 1.65, 26.47], [-0.17, 2.44, 25.35], [1.01, 6.74, 24.12], [1.79, 4.4, 24.12], [-5.65, 3.22, 24.12], [-0.2, 2.43, 22.93], [2.57, 5.97, 21.66], [-4.48, 3.6, 21.64], [-2.53, 1.66, 21.65], [-0.16, 2.41, 20.46], [0.99, 6.85, 19.11], [1.75, 4.38, 19.45], [-5.69, 3.18, 19.09], [0.09, 2.62, 18.22], [-3.69, 5.18, 28.77], [-2.91, 2.83, 28.77], [-0.95, 4.79, 29.17], [-1.74, 7.14, 27.83], [-2.13, 4.4, 26.61], [0.22, 5.18, 26.6], [-4.09, 6.36, 26.47], [-1.74, 7.14, 25.35], [-3.69, 5.17, 24.12], [-2.92, 2.84, 24.12], [-0.95, 4.79, 24.12], [-1.72, 7.15, 22.9], [-2.15, 4.38, 21.72], [0.26, 5.2, 21.74], [-4.09, 6.35, 21.79], [-1.78, 7.16, 20.42], [-3.72, 5.13, 19.48], [-2.79, 2.81, 19.12], [-0.92, 4.85, 19.36], [-2.52, 6.72, 18.13]], "relaxed_positions_A": [[-1.57, 4.7, 6.67], [-3.14, 3.13, 7.89], [-1.57, 4.7, 9.25], [-3.14, 3.14, 10.51], [-1.57, 4.7, 11.82], [-0.04, 6.32, 13.16], [-1.5, 4.76, 14.42], [-3.08, 3.12, 15.49], [-1.72, 4.44, 17.03], [-1.57, 7.84, 6.67], [-3.14, 6.27, 7.89], [-1.57, 7.84, 9.25], [-3.14, 6.27, 10.51], [-1.57, 7.84, 11.82], [-3.11, 3.12, 13.07], [-1.64, 7.84, 14.49], [-3.21, 6.25, 15.66], [-0.98, 8.2, 17.33], [-4.71, 4.7, 6.67], [3.13, 6.27, 7.89], [-4.7, 4.7, 9.25], [3.13, 6.27, 10.51], [-4.7, 4.7, 11.82], [-3.18, 6.25, 13.14], [-4.77, 4.62, 14.44], [-6.28, 3.13, 16.02], [-4.27, 4.55, 17.13], [1.56, 4.7, 6.67], [-0.0, 3.13, 7.89], [1.57, 4.7, 9.25], [-0.0, 3.14, 10.51], [1.57, 4.7, 11.82], [-3.1, 9.37, 13.14], [1.56, 4.86, 14.47], [0.04, 3.11, 15.65], [1.44, 4.69, 17.06], [-1.57, 1.57, 6.67], [-0.0, 6.27, 7.89], [-1.57, 1.57, 9.25], [-0.0, 6.27, 10.51], [-1.57, 1.57, 11.82], [-0.0, 3.14, 13.13], [-1.5, 1.41, 14.45], [-0.07, 6.29, 15.84], [-1.71, 1.75, 16.98], [1.05, 6.79, 28.78], [1.83, 4.44, 28.78], [-5.61, 3.26, 29.18], [-0.13, 2.48, 27.84], [2.62, 6.0, 26.61], [-4.44, 3.65, 26.61], [-2.48, 1.69, 26.47], [-0.13, 2.48, 25.36], [1.05, 6.78, 24.12], [1.83, 4.44, 24.13], [-5.61, 3.26, 24.12], [-0.15, 2.47, 22.93], [2.61, 6.0, 21.68], [-4.44, 3.65, 21.65], [-2.49, 1.7, 21.64], [-0.14, 2.48, 20.45], [1.07, 6.88, 19.13], [1.83, 4.43, 19.44], [-5.63, 3.23, 19.14], [0.19, 2.65, 18.2], [-3.65, 5.22, 28.78], [-2.87, 2.87, 28.78], [-0.91, 4.83, 29.18], [-1.69, 7.18, 27.84], [-2.09, 4.44, 26.61], [0.27, 5.22, 26.61], [-4.05, 6.4, 26.47], [-1.69, 7.18, 25.36], [-3.65, 5.21, 24.12], [-2.88, 2.88, 24.13], [-0.91, 4.83, 24.12], [-1.69, 7.18, 22.9], [-2.11, 4.43, 21.72], [0.3, 5.24, 21.74], [-4.05, 6.39, 21.78], [-1.74, 7.2, 20.41], [-3.66, 5.15, 19.47], [-2.73, 2.88, 19.12], [-0.86, 4.9, 19.34], [-2.52, 6.78, 18.1]], "largest_force_eV_per_A": 0.037}, "run_times": ["structure search with the learned potential PET-MAD and D3 (85 atoms): 179 s on 16 vCPUs (Intel Xeon).", "r²SCAN+rVV10 relaxation of a slab in our DFT code, 5 runs (40 to 85 atoms): 57 to 273 s each on 16 vCPUs (Intel Xeon).", "r²SCAN+rVV10 single point of a slab in our DFT code, 5 runs (40 to 85 atoms): 75 to 326 s each on 16 vCPUs (Intel Xeon)."]}